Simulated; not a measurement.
{"formula": "HfZrO4", "space_group": "P2_1", "property": "Seebeck coefficient against doping and temperature", "of": {"carriers": "holes"}, "method": {"name": "Boltzmann equation at a constant relaxation time, on r²SCAN's bands with spin–orbit coupling", "program": "The DFT code and BoltzTraP2 26.3.1"}, "notes": ["BoltzTraP2 interpolated the bands from 381 k-points that symmetry leaves distinct, and misses further points near the edges by about 2 meV.", "Each mass is that of one parabolic band with as many holes and the same conductivity or Seebeck coefficient.", "The values without an axis are for grains of all orientations side by side. In so low a symmetry the axes are the conductivity's principal ones, which are found anew at each doping and temperature.", "While one sign of carrier conducts, the coefficient depends on how the relaxation time changes with energy, and not on its length. The second set of values has scattering in proportion to the density of states, which in doped crystals missed measurements by more, nearly always falling short, and sometimes had the wrong sign.", "Doping only moves the Fermi level in the static crystal's bands, which is crude at 10²¹ per cm³. Phonon drag and polarons are left out, and whether the crystal can be so doped or so heated isn't calculated.", "The remaining notes are on the crystal's structure and ground state.", "The gap in r²SCAN is typically 20 to 30% too narrow, by our tests."], "caution": "Some of these results are doubtful; see the notes after them.", "structure": {"cell": {"a": 5.051, "b": 5.078, "c": 5.267, "beta": 90.03}, "sites": [["Hf", "2a", 0.2324, 0, 0.032], ["Zr", "2a", 0.2341, 0.5011, 0.4687], ["O", "2a", 0.0367, 0.2498, 0.7327], ["O", "2a", 0.0386, 0.7501, 0.7709], ["O", "2a", 0.428, 0.1387, 0.3662], ["O", "2a", 0.4338, 0.6433, 0.133]], "relaxed_in": "r²SCAN", "starting_structure": "an ordered model of a disordered alloy, made by putting other elements into a structure from the Materials Project or the Crystallography Open Database and relaxing it with the learned potential PET-OMat"}, "values": {"net_doping_per_cm3": [1e+18, 1e+19, 1e+20, 1e+21], "seebeck_coefficient_microvolt_per_K": {"300 K": [631, 434, 247, 118], "600 K": [766, 568, 373, 197], "900 K": [831, 633, 436, 246]}, "seebeck_coefficient_with_scattering_by_density_of_states_microvolt_per_K": {"300 K": [546, 349, 160, 36], "600 K": [660, 462, 268, 102], "900 K": [735, 537, 340, 159]}, "seebeck_coefficient_by_axis_microvolt_per_K": {"best conducting": {"300 K": [637, 440, 254, 126], "600 K": [774, 576, 381, 202], "900 K": [831, 632, 435, 243]}, "second": {"300 K": [624, 427, 240, 105], "600 K": [742, 544, 348, 168], "900 K": [805, 607, 410, 221]}, "third": {"300 K": [608, 410, 220, 85], "600 K": [768, 571, 378, 227], "900 K": [891, 693, 497, 318]}}, "conductivity_over_relaxation_time_1e18_per_ohm_m_s": {"300 K": [0.013, 0.13, 1.2, 10], "600 K": [0.0098, 0.098, 0.96, 8.7], "900 K": [0.008, 0.08, 0.79, 7.5]}, "conductivity_over_relaxation_time_by_axis_1e18_per_ohm_m_s": {"best conducting": {"300 K": [0.024, 0.24, 2.3, 20], "600 K": [0.02, 0.2, 1.9, 18], "900 K": [0.016, 0.16, 1.6, 16]}, "second": {"300 K": [0.01, 0.1, 1.0, 7.8], "600 K": [0.0072, 0.072, 0.7, 6.0], "900 K": [0.0052, 0.052, 0.51, 4.6]}, "third": {"300 K": [0.0038, 0.038, 0.35, 2.1], "600 K": [0.0024, 0.024, 0.24, 2.0], "900 K": [0.0023, 0.023, 0.23, 2.3]}}, "fermi_level_below_the_valence_band_top_eV": {"300 K": [-0.12, -0.06, 0.0, 0.1], "600 K": [-0.32, -0.2, -0.08, 0.06], "900 K": [-0.55, -0.37, -0.19, 0.0]}, "conductivity_mass_in_electron_masses": {"300 K": [2.2, 2.2, 2.3, 2.8], "600 K": [2.9, 2.9, 2.9, 3.2], "900 K": [3.5, 3.5, 3.6, 3.8]}, "seebeck_mass_in_electron_masses": {"300 K": [2.9, 2.9, 3.1, 4.4], "600 K": [4.1, 4.1, 4.2, 4.7], "900 K": [4.6, 4.6, 4.6, 4.7]}, "highest_power_factor_over_relaxation_time_1e10_W_per_m_K2_s": {"300 K": 14, "600 K": 34, "900 K": 45}, "doping_at_that_power_factor_per_cm3": {"300 K": 1e+21, "600 K": 1e+21, "900 K": 1e+21}, "seebeck_coefficient_at_that_power_factor_microvolt_per_K": {"300 K": 118, "600 K": 197, "900 K": 246}, "gap_of_these_bands_eV": 4.55}, "ground_state": {"method": "r²SCAN", "program": "dft", "energy_above_hull_meV_per_atom": 19, "magnetic_order": "none"}, "notes_on_the_results": {"notes": ["The bands have a gap of 4.55 eV, against a gap of 4.59 eV without spin–orbit coupling.", "Within 0.3 eV of their top, the valence bands have maxima at Γ (one valley), at Γ (one valley, 0.08 eV lower), at a point near k = (0.38, 0, 0) (2 valleys, with one spin, 0.15 eV lower) and at Γ (one valley, 0.23 eV lower). Here k is in the reciprocal axes of the conventional cell. Valleys with a barrier of under 15 meV between them count as one. Where the coupling parts the spins, a valley that is named for a point may lie beside it.", "The highest power factor is sought among the dopings of 10¹⁷ to 10²¹ per cm³ that give the coefficient the carriers' own sign, and leave the Fermi level within 0.5 eV of the gap. At 300, 600 and 900 K it is still rising at one of those limits."], "on_the_method": {"known_error": "In our only tests with gaps over 1 eV in r²SCAN, on three oxides and TiCoSb, whose gaps reach 2.2 eV, it fell short of all 14 measured coefficients, typically by a third."}}, "run_times": {"this_property": ["r²SCAN+SOC single point with band energies, 4 runs (12 atoms, 90 k-points): from 18 s (bands at 32 k-points) to 38 s (bands at 151 k-points) on 16 vCPUs (AMD EPYC), summing to 1.8 min.", "BoltzTraP2, band interpolation and Boltzmann transport (12 atoms, 26 bands, 381 irreducible k-points): 16 s on 4 vCPUs (AMD EPYC).", "BoltzTraP2, band interpolation and search for valleys (12 atoms, 26 bands, 381 irreducible k-points): 7 s on 4 vCPUs (AMD EPYC).", "Together these used 31 vCPU-minutes."]}}